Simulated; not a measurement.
{"formula": "Hg2Cl5", "space_group": "C2/c", "property": "plasma frequency and Fermi velocity", "method": {"name": "r²SCAN+rVV10", "program": "The DFT code and BoltzTraP2 26.3.1", "known_error": "In our tests on 28 metals, its plasma frequencies missed the measured ones by 13% in the median and were mostly too high, most of all in the magnets Fe and FeSn, at 1.7 and 2.6 times the measured."}, "caution": "Some of these results are doubtful; see the notes after them.", "values": {"plasma_frequency_eV": null, "rms_fermi_velocity_1e5_m_per_s": null, "resistivity_times_mean_free_path_1e-16_ohm_m2": null}, "structure": {"cell": {"a": 16.458, "b": 11.227, "c": 4.284, "beta": 86.26}, "sites": [["Hg", "8f", 0.142, 0.2396, 0.3408], ["Cl", "4e", 0, 0.4723, 0.25], ["Cl", "8f", 0.0858, 0.1226, 0.9679], ["Cl", "8f", 0.1953, 0.3791, 0.6771]], "relaxed_in": "r²SCAN+rVV10", "starting_structure": "a calculated one from the Alexandria database"}, "ground_state": {"method": "r²SCAN+rVV10", "program": "dft", "energy_above_hull_meV_per_atom": 69, "magnetic_order": "none"}, "notes_on_the_results": {"notes": ["The sums over the Fermi surface are at 300 K, without spin–orbit coupling. The plasma frequency is Drude's, unscreened. All electrons are taken to have one mean free path λ, which isn't calculated. Correlations that make electrons heavier are left out. The figures below failed a check, so they are only a guide, and aren't given as values.", "The plasma frequency is 2.64 eV along c, 0.38 normal to the bc plane and 0.31 along b, with a root mean square of 1.55. The root-mean-square velocity is 6.73 × 10⁵ m/s. On their own k-mesh, these sums have 0.057 states per eV and atom at the Fermi level.", "The resistivity times λ is 74.0 × 10⁻¹⁶ Ω m² along c, 1800 normal to the bc plane and 2100 along b, with a harmonic mean of 206. A product of over 999 isn't given as a value, since it is only rough, and the k-mesh's noise can make it far too low.", "These figures aren't settled: between the two densest k-meshes that were used, the lowest, the middle and the highest plasma frequency differ by 0.04, 0.18 and 0.37 eV, and their root mean square by 12%.", "These figures fail our check of the slopes at some points, where the interpolated ones are about 20% too shallow.", "The remaining notes are on the crystal's structure and ground state.", "The ground state's bands, in r²SCAN+rVV10, touch or overlap only slightly, and that functional can close a real gap.", "Spin–orbit coupling takes the ground state's density of states at the Fermi level from 0.11 to 0.08 per eV per atom."]}, "run_times": {"this_property": ["r²SCAN+rVV10 single point with band energies, 19 runs (14 atoms, 120 k-points): from 10 s (bands at 150 k-points) to 1.7 min (bands at 1,247 k-points) on 16 vCPUs, summing to 16 min.", "BoltzTraP2, band interpolation and Boltzmann transport, 4 runs (14 atoms, 7 bands): from 3 s (60 irreducible k-points) to 7 s (1,098 irreducible k-points) on 4 vCPUs (AMD EPYC), summing to 18 s.", "BoltzTraP2, band interpolation and Boltzmann transport, 2 runs (14 atoms, 7 bands): 26 s (3,214 irreducible k-points) and 3.4 min (8,730 irreducible k-points) on 32 vCPUs.", "Together these used 6.3 vCPU-hours."]}}